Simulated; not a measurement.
{"formula": "VCrB4", "space_group": "Immm", "property": "plasma frequency and Fermi velocity", "method": {"name": "r²SCAN", "program": "The DFT code and BoltzTraP2 26.3.1", "known_error": "In our tests on 28 metals, its plasma frequencies missed the measured ones by 13% in the median and were mostly too high, most of all in the magnets Fe and FeSn, at 1.7 and 2.6 times the measured."}, "notes": ["BoltzTraP2 interpolated the bands from 889 irreducible k-points. The sums over the Fermi surface are at 300 K, without spin–orbit coupling. The plasma frequency is Drude's, unscreened. All electrons are taken to have one mean free path λ, which isn't calculated. Correlations that make electrons heavier are left out.", "These are the figures of the magnetic order that is given, and can change much with that order.", "The remaining notes are on the crystal's structure and ground state.", "r²SCAN puts the magnetic metals Cr, Fe and Co too low in energy beside many of their compounds, so one that has been made can seem unstable, most of all where that element is among its competing phases.", "r²SCAN can give a metal moments that are too large, or that the real one lacks, and can choose the wrong order."], "caution": "The crystal's structure or ground state is in some doubt; see the notes after the results.", "values": {"plasma_frequency_eV": 3.81, "rms_fermi_velocity_1e5_m_per_s": 3.3, "resistivity_times_mean_free_path_1e-16_ohm_m2": 12.3, "lowest_plasma_frequency_eV": 3.4, "highest_plasma_frequency_eV": 4.05, "resistivity_times_mean_free_path_along_best_axis_1e-16_ohm_m2": 10.2, "resistivity_times_mean_free_path_along_worst_axis_1e-16_ohm_m2": 15.0}, "structure": {"cell": {"a": 2.969, "b": 5.124, "c": 6.21}, "sites": [["V", "2a", 0, 0, 0], ["Cr", "2c", 0.5, 0.5, 0], ["B", "8l", 0, 0.3334, 0.2496]], "relaxed_in": "r²SCAN", "starting_structure": "a calculated one from the Open Quantum Materials Database"}, "ground_state": {"method": "r²SCAN", "program": "dft", "energy_above_hull_meV_per_atom": 18, "magnetic_order": "antiferromagnetic", "kind_of_order_is_decided_in_this_method": false}, "notes_on_the_results": {"notes": ["The plasma frequency is 4.05 eV along c, 3.95 along a and 3.40 along b, with a root mean square of 3.81. On their own k-mesh, these sums have 0.40 states per eV and atom at the Fermi level.", "The resistivity times λ is 10.2 × 10⁻¹⁶ Ω m² along a, 12.5 along c and 15.0 along b, with a harmonic mean of 12.3.", "The remaining notes are on the crystal's structure and ground state.", "Another structure of this formula, one from the Materials Project in space group P6/mmm, lies 18 meV per atom below the crystal.", "The magnetic order is undecided, since the lowest states are too close to rank with confidence."]}, "run_times": {"this_property": ["r²SCAN single point with band energies, 5 runs (12 atoms, 1,152 k-points, spin-polarised): from 10 s (bands at 144 k-points) to 19 s (bands at 320 k-points) on 16 vCPUs (AMD EPYC), summing to 78 s.", "BoltzTraP2, band interpolation and Boltzmann transport, 3 runs (12 atoms): from 6 s (12 bands, 360 irreducible k-points) to 8 s (12 bands, 889 irreducible k-points) on 4 vCPUs (AMD EPYC), summing to 21 s.", "Together these used 22 vCPU-minutes."]}}